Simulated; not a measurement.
{"material": "amorphous SiO₂/largely crystalline HfO₂ with an oxide layer of 75% B and 25% Sn", "family": "dipole layers between amorphous silica and largely crystalline hafnia", "design": {"dopant": "Sn", "codopant": "B", "share": 75}, "added_cations_1e14_per_cm2": {"B": 5.44, "Sn": 1.81}, "method": "Learned potentials made this structure. NEP89 quenched the two films, and PET-MAD relaxed them, and then, with every mass set to 25 u, melted the middle of the stack at 5000 K, held it at 3200 K for 4.5 ps, cooled it to 1400 K in 9 ps and then to 100 K, and relaxed it. r²SCAN at 500 eV (PAW, Γ point, dipole correction) then relaxed it for up to 12 steps, towards 0.12 eV/Å. Atoms tagged 0 stayed where the potentials put them, and those tagged 2 moved as one body. The undoped stacks' and crystalline oxides' values were calculated beforehand in the DFT code, with the same PAW files. A threshold shift is the vacuum step of a blank, which is the same stack with a layer of HfO₂, less this stack's.", "check_against_measurements": "This method missed its check: for six elements, differences between mean shifts were 0.32 V off, where 0.25 was allowed and predicting no change gives 0.44. That supports a large change's direction, and not its size. The other quantities are unchecked. No measured shift was compared for B. No measured shift was compared for Sn.", "limits": "There is no silicon channel, gate metal or fixed charge, and the layer was put at the interface by hand. The potentials have no explicit long-range electrostatics. PET-MAD's energies favour large dipoles more than r²SCAN's do, so it probably exaggerates differences between layers. The slab's free faces can set its gap. The melt's height is fixed by an assumed volume for each oxide, which the added thickness mostly repeats.", "note": "This is one small glass. Its step scatters from glass to glass by 0.6 to 1.2 V, depending on the layer, so only the mean of many is a prediction. A state's shares are as the DFT code divides it among the atoms, and another division would give other shares.", "zero_of_the_shifts": "The blank only adds HfO₂ to HfO₂, which should shift nothing, yet its vacuum step lies 0.26 ± 0.05 V from that of the stack with no layer, for an unknown cause. So the zero of these shifts is unsure by about that much, and those from the blank were mostly more negative than the measured ones. This layer's mean shift is negative from the blank and positive from the stack with no layer, so the calculation doesn't show which way it moves a threshold.", "threshold_shift_of_all_cells_V": {"mean": -0.013, "standard_error": 0.08, "cells": 111, "mean_from_the_stack_with_no_layer": 0.24}, "r2SCAN": {"vacuum_step_hafnia_less_silica_eV": -2.239, "slab_gap_eV": 3.584, "highest_filled_state_shares": {"Si": 0.0, "O": 0.95, "Hf": 0.03, "B": 0.01, "Sn": 0.01}, "lowest_empty_state_shares": {"Si": 0.01, "O": 0.56, "Hf": 0.03, "B": 0.02, "Sn": 0.38}, "threshold_shift_V": 0.322, "largest_force_left_eV_per_angstrom": 0.112, "dopants": {"B": {"effective_coordination_number": 2.91, "oxygen_bond_angstrom": 1.37, "share_of_its_oxygens_on_Si": 0.25, "share_of_its_oxygens_on_Hf": 0.5}, "Sn": {"effective_coordination_number": 4.92, "oxygen_bond_angstrom": 2.017, "share_of_its_oxygens_on_Si": 0.12, "share_of_its_oxygens_on_Hf": 0.38}}, "Si_O_Si_bridges": 45, "oxygens_on_one_Si": 6, "O_O_bonds": 0}, "structure_from_the_learned_potentials": {"cell_angstrom": [10.5, 10.5, 29.0], "elements": "Si Si O O Si O Si O O O O O Si O O O Si O O O O Si O O Si O O O O O Si O O O O O O Si O O Si O O O Si O O O O O O Si O Si O O O Si O Si Si O Si Si Si Si Si O Si O Si O O O O Hf O Hf O O Hf O O Hf Hf Hf O Hf Hf O Hf O O O O O O O O Hf Hf O O O Hf Hf O Hf O O O O O Hf O O Hf Hf O O O Hf O O O O O Hf O O O Hf Hf O O O O Hf Hf Hf O O O O O O B Sn B Sn O O O O B B O O O O O B O B O", "tags": "111011001010100101001111001110011000111011100111001000000111101000000110222122221111121121111222212122212212221121122211112111211122212211212121111111111111111111111", "positions_angstrom": [[0.436, 8.578, 12.79], [9.342, 3.52, 11.598], [9.453, 7.851, 9.995], [8.092, 8.083, 7.833], [0.11, 2.52, 9.134], [7.348, 7.092, 11.145], [3.524, 4.917, 7.859], [3.116, 3.634, 6.914], [1.023, 1.301, 14.226], [4.098, 6.416, 5.367], [4.355, 3.242, 11.474], [0.769, 2.7, 5.938], [2.079, 2.127, 13.265], [2.774, 8.664, 6.337], [2.64, 6.227, 7.5], [7.777, 1.501, 9.649], [5.498, 5.743, 5.999], [10.387, 3.585, 10.341], [1.29, 6.825, 5.411], [4.812, 10.078, 5.931], [1.785, 9.985, 10.114], [4.298, 4.711, 10.736], [8.835, 1.99, 11.934], [3.561, 1.808, 13.808], [6.309, 0.128, 6.125], [5.06, 5.32, 7.506], [1.695, 7.77, 12.153], [3.581, 5.89, 11.59], [3.399, 4.54, 9.403], [6.863, 2.955, 7.568], [2.055, 2.389, 6.894], [5.251, 2.091, 9.393], [3.731, 8.343, 10.495], [10.346, 6.828, 7.752], [1.585, 2.335, 8.452], [8.13, 5.674, 8.846], [1.686, 1.654, 11.757], [7.787, 0.966, 11.188], [6.303, 1.356, 11.763], [6.619, 6.899, 5.943], [0.876, 0.468, 10.984], [10.362, 1.092, 9.878], [4.131, 7.953, 13.103], [3.594, 10.123, 8.366], [2.75, 7.057, 6.106], [8.083, 4.475, 11.235], [5.791, 5.184, 10.293], [8.05, 9.841, 11.206], [6.418, 1.572, 5.366], [9.166, 7.465, 5.511], [0.196, 10.024, 12.079], [3.431, 10.082, 6.76], [10.021, 4.987, 6.001], [7.791, 7.989, 6.226], [2.642, 0.963, 6.396], [6.151, 4.342, 5.392], [6.517, 0.387, 7.71], [3.273, 7.479, 11.827], [4.044, 0.457, 10.906], [3.363, 9.836, 9.944], [4.95, 1.797, 10.969], [9.66, 3.036, 7.921], [7.34, 5.605, 10.358], [9.029, 7.041, 8.672], [10.364, 6.546, 6.141], [6.956, 3.012, 5.935], [6.589, 1.735, 8.596], [8.534, 3.008, 5.539], [9.867, 3.431, 6.346], [9.478, 7.89, 12.547], [8.527, 8.265, 11.282], [7.341, 9.453, 5.673], [5.973, 7.382, 23.628], [8.365, 9.131, 21.621], [3.166, 0.381, 23.575], [4.293, 1.963, 15.675], [5.644, 2.132, 21.817], [9.782, 0.378, 22.106], [5.972, 0.382, 23.628], [3.116, 9.133, 21.618], [0.203, 7.128, 18.257], [6.31, 5.599, 16.618], [3.945, 6.142, 17.728], [3.1, 2.052, 19.419], [0.057, 3.929, 18.049], [7.117, 9.131, 23.205], [1.895, 7.676, 19.179], [8.002, 2.254, 19.56], [4.531, 7.382, 22.101], [6.935, 3.92, 19.611], [3.276, 9.058, 19.536], [1.263, 2.401, 18.646], [7.034, 7.298, 19.077], [5.644, 5.631, 21.816], [3.115, 2.133, 21.619], [0.724, 0.378, 23.631], [3.115, 5.635, 21.619], [4.291, 1.891, 17.839], [8.414, 3.882, 23.58], [8.023, 5.571, 19.574], [1.869, 5.629, 23.206], [5.973, 3.883, 23.63], [0.394, 9.13, 21.818], [4.599, 9.106, 18.05], [7.118, 5.631, 23.206], [1.868, 2.129, 23.206], [10.046, 4.166, 12.887], [7.118, 2.13, 23.206], [0.723, 3.88, 23.634], [3.164, 3.881, 23.574], [7.068, 1.926, 17.668], [4.352, 7.336, 20.046], [8.365, 2.133, 21.622], [5.584, 7.203, 17.6], [5.549, 0.456, 15.988], [3.165, 7.382, 23.577], [9.781, 7.379, 22.106], [4.532, 3.882, 22.102], [4.349, 0.421, 19.974], [9.491, 3.777, 19.936], [0.566, 4.374, 16.212], [3.108, 5.764, 19.427], [0.393, 5.629, 21.819], [9.971, 9.078, 18.198], [0.696, 6.754, 16.385], [9.441, 7.337, 19.996], [0.392, 2.13, 21.821], [5.666, 0.364, 18.179], [3.814, 3.886, 19.891], [1.964, 0.061, 19.125], [0.725, 7.379, 23.631], [1.87, 9.128, 23.205], [9.781, 3.879, 22.107], [8.259, 1.092, 15.72], [8.414, 7.382, 23.581], [8.414, 0.38, 23.579], [7.02, 0.388, 19.759], [8.266, 9.15, 19.388], [4.532, 0.383, 22.103], [0.3, 0.487, 18.221], [5.643, 9.132, 21.815], [9.569, 0.48, 19.856], [8.365, 5.634, 21.621], [0.744, 5.667, 14.253], [9.25, 5.576, 18.007], [6.947, 9.076, 13.665], [5.773, 4.95, 15.538], [5.801, 7.514, 13.985], [0.683, 5.62, 15.621], [7.267, 9.796, 15.53], [1.234, 5.289, 18.882], [7.278, 9.583, 17.63], [5.876, 8.165, 15.864], [0.698, 8.91, 14.353], [0.708, 4.505, 13.516], [10.331, 9.39, 15.293], [0.434, 10.464, 16.105], [2.363, 1.3, 16.22], [9.105, 8.956, 15.506], [5.202, 3.704, 15.607], [9.339, 2.116, 17.654], [1.343, 0.886, 15.466], [1.82, 3.723, 13.435], [8.169, 1.712, 16.879], [5.771, 5.57, 14.273]]}, "structure_after_r2SCAN": {"cell_angstrom": [10.5, 10.5, 29.0], "elements": "Si Si O O Si O Si O O O O O Si O O O Si O O O O Si O O Si O O O O O Si O O O O O O Si O O Si O O O Si O O O O O O Si O Si O O O Si O Si Si O Si Si Si Si Si O Si O Si O O O O Hf O Hf O O Hf O O Hf Hf Hf O Hf Hf O Hf O O O O O O O O Hf Hf O O O Hf Hf O Hf O O O O O Hf O O Hf Hf O O O Hf O O O O O Hf O O O Hf Hf O O O O Hf Hf Hf O O O O O O B Sn B Sn O O O O B B O O O O O B O B O", "tags": "111011001010100101001111001110011000111011100111001000000111101000000110222122221111121121111222212122212212221121122211112111211122212211212121111111111111111111111", "positions_angstrom": [[0.39, 8.485, 12.749], [9.294, 3.429, 11.586], [9.428, 7.835, 10.009], [8.092, 8.083, 7.833], [0.103, 2.478, 9.119], [7.318, 7.017, 11.152], [3.524, 4.917, 7.859], [3.116, 3.634, 6.914], [0.917, 1.18, 14.193], [4.098, 6.416, 5.367], [4.317, 3.192, 11.469], [0.769, 2.7, 5.938], [1.99, 1.989, 13.232], [2.774, 8.664, 6.337], [2.64, 6.227, 7.5], [7.759, 1.47, 9.661], [5.498, 5.743, 5.999], [10.377, 3.495, 10.367], [1.29, 6.825, 5.411], [4.812, 10.078, 5.931], [1.755, 9.893, 10.075], [4.279, 4.659, 10.725], [8.797, 1.902, 11.94], [3.468, 1.647, 13.776], [6.309, 0.128, 6.125], [5.06, 5.32, 7.506], [1.653, 7.686, 12.122], [3.567, 5.836, 11.588], [3.376, 4.522, 9.396], [6.863, 2.955, 7.568], [2.055, 2.389, 6.894], [5.243, 2.074, 9.391], [3.709, 8.29, 10.476], [10.346, 6.828, 7.752], [1.585, 2.335, 8.452], [8.13, 5.674, 8.846], [1.623, 1.542, 11.719], [7.737, 0.902, 11.186], [6.254, 1.291, 11.754], [6.619, 6.899, 5.943], [0.822, 0.368, 10.922], [10.338, 1.019, 9.809], [4.07, 7.896, 13.086], [3.594, 10.123, 8.366], [2.75, 7.057, 6.106], [8.052, 4.388, 11.188], [5.773, 5.126, 10.284], [7.995, 9.779, 11.222], [6.418, 1.572, 5.366], [9.166, 7.465, 5.511], [0.148, 9.922, 12.026], [3.431, 10.082, 6.76], [10.021, 4.987, 6.001], [7.791, 7.989, 6.226], [2.642, 0.963, 6.396], [6.151, 4.342, 5.392], [6.517, 0.387, 7.71], [3.231, 7.419, 11.791], [4.001, 0.415, 10.888], [3.338, 9.786, 9.924], [4.91, 1.751, 10.951], [9.66, 3.036, 7.921], [7.324, 5.547, 10.332], [9.029, 7.041, 8.672], [10.364, 6.546, 6.141], [6.956, 3.012, 5.935], [6.589, 1.735, 8.596], [8.534, 3.008, 5.539], [9.867, 3.431, 6.346], [9.43, 7.798, 12.542], [8.478, 8.206, 11.288], [7.341, 9.453, 5.673], [5.786, 7.169, 23.6], [8.178, 8.918, 21.593], [2.978, 0.168, 23.548], [4.2, 1.786, 15.642], [5.457, 1.919, 21.789], [9.595, 0.165, 22.078], [5.785, 0.169, 23.6], [2.929, 8.92, 21.591], [0.066, 6.93, 18.242], [6.203, 5.426, 16.564], [3.832, 5.936, 17.701], [2.96, 1.842, 19.378], [-0.082, 3.733, 18.005], [6.93, 8.918, 23.178], [1.758, 7.466, 19.158], [7.857, 2.047, 19.535], [4.344, 7.169, 22.074], [6.791, 3.71, 19.591], [3.132, 8.848, 19.503], [1.12, 2.205, 18.633], [6.882, 7.088, 19.035], [5.457, 5.418, 21.788], [2.928, 1.92, 21.591], [0.536, 0.166, 23.604], [2.928, 5.422, 21.591], [4.166, 1.695, 17.809], [8.226, 3.67, 23.552], [7.877, 5.36, 19.536], [1.682, 5.416, 23.178], [5.786, 3.67, 23.602], [0.206, 8.917, 21.79], [4.46, 8.897, 18.019], [6.931, 5.418, 23.179], [1.681, 1.916, 23.178], [9.963, 4.063, 12.903], [6.93, 1.918, 23.179], [0.536, 3.667, 23.606], [2.977, 3.669, 23.546], [6.934, 1.718, 17.646], [4.194, 7.131, 20.026], [8.178, 1.92, 21.594], [5.458, 7.018, 17.537], [5.433, 0.259, 15.953], [2.978, 7.169, 23.55], [9.594, 7.166, 22.079], [4.345, 3.67, 22.074], [4.196, 0.211, 19.941], [9.339, 3.575, 19.904], [0.454, 4.215, 16.187], [2.973, 5.554, 19.385], [0.206, 5.417, 21.792], [9.828, 8.888, 18.185], [0.594, 6.59, 16.386], [9.279, 7.122, 19.969], [0.205, 1.917, 21.793], [5.52, 0.156, 18.144], [3.665, 3.673, 19.866], [1.829, -0.147, 19.065], [0.538, 7.166, 23.603], [1.683, 8.915, 23.177], [9.594, 3.666, 22.079], [8.12, 0.914, 15.683], [8.227, 7.169, 23.553], [8.227, 0.167, 23.551], [6.863, 0.172, 19.732], [8.114, 8.942, 19.35], [4.345, 0.17, 22.075], [0.157, 0.297, 18.198], [5.456, 8.92, 21.788], [9.418, 0.286, 19.833], [8.178, 5.421, 21.593], [0.705, 5.536, 14.248], [9.116, 5.374, 17.977], [6.883, 8.892, 13.628], [5.672, 4.774, 15.478], [5.726, 7.336, 13.915], [0.594, 5.466, 15.606], [7.161, 9.603, 15.492], [1.096, 5.084, 18.846], [7.149, 9.373, 17.587], [5.758, 7.982, 15.801], [0.634, 8.804, 14.322], [0.641, 4.376, 13.502], [10.243, 9.264, 15.25], [0.329, 10.333, 16.075], [2.262, 1.168, 16.18], [9.022, 8.815, 15.466], [5.133, 3.512, 15.551], [9.202, 1.924, 17.62], [1.237, 0.759, 15.43], [1.745, 3.585, 13.406], [8.032, 1.52, 16.85], [5.626, 5.401, 14.214]]}, "run_times": ["melt and quench of 2 cells with the learned potential PET-MAD, 64 runs (165 atoms): 3,891 to 7,274 s each on 4 vCPUs (AMD EPYC).", "r²SCAN relaxation, 127 runs (165 atoms): 132 to 909 s each on 16 vCPUs (AMD EPYC, Intel Xeon).", "HSE06 single point, 4 runs (165 atoms): 714 to 772 s each on 16 vCPUs (Intel Xeon)."]}